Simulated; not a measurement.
{"formula": "C2H3MnN9O", "space_group": "P2_1/c", "property": "refractive index and optical absorption", "method": {"name": "r²SCAN+rVV10 by independent particles, moved to HSE06's gap, without excitons, local fields, phonons or spin–orbit coupling", "program": "dft", "known_error": "We have no test on magnets, and in our tests on 54 other crystals with direct gaps over 1.2 eV, it missed the refractive index measured below the gap by 3% on average."}, "notes": ["In a magnet one shift for all transitions is crude, and those within an ion's own shell, which colour many such crystals, are missing.", "The onsets share the error of HSE06's gap. We have no test on such salts of divalent manganese, and in our tests on ten ionic halides without moments, to which it gave 4 to 6 eV, HSE06 was 1.1 to 2.6 eV narrower than the measured band gap.", "The remaining notes are on the crystal's structure and ground state.", "Without a U, the gap in r²SCAN+rVV10 of a compound with moments on an open d shell can be several times too narrow.", "r²SCAN+rVV10 can choose the wrong magnetic order, or give one to a crystal that really has none."], "caution": "The crystal's structure or ground state is in some doubt; see the notes after the results.", "structure": {"cell": {"a": 6.246, "b": 9.622, "c": 11.51, "beta": 115.73}, "sites": [["Mn", "4e", 0.1645, 0.1639, 0.1299], ["C", "4e", 0.1598, 0.5576, 0.9373], ["C", "4e", 0.3157, 0.725, 0.1092], ["O", "4e", 0.3335, 0.1828, 0.0006], ["N", "4e", 0.0113, 0.1334, 0.6532], ["N", "4e", 0.028, 0.0621, 0.2664], ["N", "4e", 0.0886, 0.0543, 0.7601], ["N", "4e", 0.1805, 0.6653, 0.5505], ["N", "4e", 0.1874, 0.0643, 0.3907], ["N", "4e", 0.2907, 0.5937, 0.0626], ["N", "4e", 0.272, 0.5615, 0.6366], ["N", "4e", 0.4484, 0.6064, 0.7396], ["N", "4e", 0.4855, 0.7412, 0.7258], ["H", "4e", 0.264, 0.1231, 0.9235], ["H", "4e", 0.3008, 0.2223, 0.4632], ["H", "4e", 0.3933, 0.5178, 0.1253]], "relaxed_in": "r²SCAN+rVV10", "starting_structure": "a measured one from the Crystallography Open Database"}, "values": {"refractive_index_at_long_wavelengths": 1.79, "electronic_permittivity": 3.19, "refractive_index_at_589_nm": 1.82, "refractive_index_at_589_nm_by_polarisation": {"at 19° from a": 1.6, "along b": 1.9, "at 45° from c": 1.93}, "birefringence_at_long_wavelengths": 0.313, "birefringence_at_589_nm": 0.33, "abbe_number": 37, "onset_of_direct_absorption_at_1_per_μm_eV": 4.56, "onset_above_band_gap_eV": 0.07, "onset_of_direct_absorption_at_10_per_μm_eV": 5.19, "direct_absorption_at_589_nm_per_μm": 0, "efficiency_of_an_ideal_solar_cell_0.5_μm_thick_by_direct_absorption_percent": 0.0}, "ground_state": {"method": "r²SCAN+rVV10", "program": "dft", "energy_above_hull_meV_per_atom": 230, "magnetic_order": "antiferromagnetic"}, "notes_on_the_results": {"notes": ["Every transition is moved up by 1.63 eV, which makes the least direct gap 4.49 eV, as in HSE06. That is also its band gap.", "The transition across r²SCAN+rVV10's least direct gap, at Γ, is weak: its Kane energy 2|p|²/m is 0.01 eV, as a mean over polarisations. The first transition at that point whose mean Kane energy is 1 eV or more lies 2.24 eV higher.", "Some polarisation reaches 1 per μm at 4.54 eV, and at 4.89 eV all of them do, a spread of 0.34 eV. The first polarisation lies at 10° from a and the last at 47° from c, 79° apart.", "Up to 11 eV, the mean ε₂, smoothed by 0.1 eV, has peaks of 1.4 at 5.6 eV, 4.0 at 7.1 eV, 3.1 at 7.9 eV and 2.2 at 10.6 eV.", "The remaining notes are on the crystal's structure and ground state.", "Its volume ends 5% smaller than in the measured structure from which it began."]}, "run_times": {"this_property": ["HSE06 single point with band energies (64 atoms, 18 k-points, bands at 7 k-points, spin-polarised): 89 s on 32 vCPUs (AMD EPYC).", "r²SCAN+rVV10 single point with independent-particle optics (64 atoms, 60 k-points, 30-point k-mesh for the optics, 327 bands, k·p interpolation between the k-points, spin-polarised): 2.4 min on 16 vCPUs (AMD EPYC).", "r²SCAN+rVV10 single point with independent-particle optics (64 atoms, 60 k-points, 1 k-point for the optics, 109 empty bands, spin-polarised): 2.5 min on 16 vCPUs (AMD EPYC).", "Together these used 2.1 vCPU-hours."]}}